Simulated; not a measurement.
{"formula": "MnS", "space_group": "F-43m", "property": "relaxed structure and ground state", "method": {"name": "PBE+U (U = 3.9 eV on Mn)", "program": "dft", "in_general": "The crystal is relaxed with density functional theory in a plane-wave PAW code, using PBE+U, with spin. That is PBE, a GGA functional, with Dudarev's U of 2.4 eV on V, 2.8 eV on Cr, 3.9 eV on Mn, 3.5 eV on Fe, 3.32 eV on Co, 6.2 eV on Ni, 4.38 eV on Mo and 6.2 eV on W. DFT starts from a learned potential's guess (PET-MAD or PET-OMat) where that lies near the starting structure, and from the starting structure too where the guess goes far. A few collinear magnetic orders are tried wherever a moment survives, and the relaxation keeps the starting symmetry unless such an order, or an order of the orbitals, lowers it. All this is at 0 K, for perfectly ordered crystals, without zero-point energy, spin–orbit coupling or long-range dispersion forces. Each U acts on the metal's d orbitals, made orthogonal to its neighbours' orbitals. The values are those that Wang et al. use (2021, Sci. Rep. 11, 15496), but we refitted V's, Cr's and Fe's to measured enthalpies, since theirs act on other orbitals and are too strong on these. With a U the d electrons can settle in several states, so the DFT code searches for the lowest within the cell. Where its orbitals have less symmetry than the crystal, the atoms are free to follow.", "caveats": ["The U was chosen for oxides and halides. In our tests with r²SCAN and its own U on 17 magnetic insulators of Cr to Ni with S, Se or Te, the gaps missed the measured ones by 0.6 eV on average with that U, and by 0.7 without. Those of Cr and Mn stayed too narrow, and those of FePS₃, La₂Co₂O₃Se₂ and NiS₂ became about 1 eV too wide. It also gave gaps of about 1.5 eV to NiS, which is probably a metal (Panda et al., arXiv:1311.7443), and to FeS as it relaxed from NiS's structure, though its real form has 0.04 (quoted by Ricci and Bousquet, arXiv:1511.01327).", "The reference energies of O₂, F₂, Cl₂ and each metal with a U, and most values of U, were fitted to measured formation enthalpies, which may have included this crystal's."]}, "notes": ["The U was chosen for oxides and halides. In our tests with r²SCAN and its own U on 17 magnetic insulators of Cr to Ni with S, Se or Te, the gaps missed the measured ones by 0.6 eV on average with that U, and by 0.7 without. Those of Cr and Mn stayed too narrow, and those of FePS₃, La₂Co₂O₃Se₂ and NiS₂ became about 1 eV too wide. It also gave gaps of about 1.5 eV to NiS, which is probably a metal (Panda et al., arXiv:1311.7443), and to FeS as it relaxed from NiS's structure, though its real form has 0.04 (quoted by Ricci and Bousquet, arXiv:1511.01327)."], "caution": "Some of these results are doubtful; see the notes after them.", "structure": {"cell": {"a": 5.694}, "sites": [["Mn", "4a", 0, 0, 0], ["S", "4c", 0.25, 0.25, 0.25]], "relaxed_in": "PBE+U (U = 3.9 eV on Mn)", "starting_structure": "a measured one from the Crystallography Open Database", "before_relaxation": {"space_group": "F-43m", "cell": {"a": 5.6}, "sites": [["Mn", "4a", 0, 0, 0], ["S", "4c", 0.25, 0.25, 0.25]]}}, "values": {"volume_Å3_per_atom": 23.08, "density_g_per_cm3": 3.13, "formation_energy_eV_per_atom": -1.019, "band_gap_eV": 2.8, "least_direct_gap_eV": 2.8, "magnetic_order": "antiferromagnetic", "net_spin_moment_μB_per_formula_unit": 0.0, "largest_atomic_spin_moment_μB": 4.33}, "measured": ["Measured at an unlisted temperature: a = 5.600 Å (Wyckoff, Crystal Structures, volume 1, 1963; COD 9008854). The relaxed volume is 5.1% larger."], "notes_on_the_results": {"notes": ["Relaxed MnS: space group F-43m, 2 atoms in the primitive cell, 23.08 Å³ per atom, 3.13 g/cm³", "Neighbours: Mn has 4 S at 2.47 Å [MnS₄ tetrahedron]. S has 4 Mn at 2.47 Å.", "Formation energy: −1.019 eV per atom, from Mn's fitted energy and orthorhombic S₈ (space group Fddd).", "Magnetism: antiferromagnetic, with no net moment. Spins are opposed in 2/3 of the Mn–Mn pairs at 4.03 Å and in 1/3 at 5.69 Å. The moments within atomic spheres, whose radii are about 0.4 of each atom's shortest bond and so grow with it, are Mn ±4.33 μB.", "This is the lowest state found from four collinear starts. On the structure relaxed from parallel spins, rougher runs with fewer k-points give the states these energies in meV per Mn, by the share of Mn–Mn pairs that are opposed: this order (2/3 at 4.06 Å and 1/3 at 5.74 Å), −71; 2/3 at 4.06 Å and none at 5.74 Å, −70; half at 4.06 Å and all at 5.74 Å, −54; parallel, 0. With each relaxed and with the full k-points, this state lies 76 meV per Mn below parallel spins.", "This order strains the crystal by up to 0.5%, which is averaged out in the structure above.", "Occupations of the d shells' natural orbitals, out of 1 for each spin, with U = 3.9 eV on Mn: Mn, majority 1.00 × 2, 0.99 × 3 and minority 0.08 × 3, 0.03 × 2.", "Band gap (PBE+U): 2.80 eV, direct. That is in the zone of the magnetic cell, which is 4 times as large as the crystal's primitive cell and folds its bands.", "The formation energy rests on energies that were fitted to oxides and halides. In our tests in r²SCAN+U such fitted energies missed the enthalpies of 11 chalcogenides and nitrides of Ti, Cr, Mn, Ce and uranium by 0.05 eV per atom on average. Several other such compounds missed by 0.25 to 0.8, and crystals like those get no formation energy here."], "on_the_method": {"caveats": ["The formation energy rests on energies that were fitted to oxides and halides. In our tests in r²SCAN+U such fitted energies missed the enthalpies of 11 chalcogenides and nitrides of Ti, Cr, Mn, Ce and uranium by 0.05 eV per atom on average."]}}, "run_times": {"this_calculation": ["PBE+U single point, 10 runs (spin-polarised): from 1 s (2 atoms, 6×6×6 k-mesh) to 23 s (8 atoms, 256 k-points) on 4 vCPUs (AMD EPYC), summing to 52 s.", "PBE+U relaxation, 3 runs (spin-polarised, 5 steps): from 3 s (2 atoms, 6×6×6 k-mesh) to 23 s (8 atoms, 75 k-points) on 4 vCPUs (AMD EPYC), summing to 36 s.", "PBE+U single point with band energies, 2 runs (8 atoms, 256 k-points, spin-polarised): 23 s (bands at 3 k-points) and 29 s (bands at 38 k-points) on 4 vCPUs (AMD EPYC).", "Together these used 9.3 vCPU-minutes."]}}